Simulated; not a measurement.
{"formula": "BaCaCdCl6", "space_group": "P-31c", "property": "effective masses", "method": {"name": "r²SCAN+rVV10 without spin–orbit coupling or phonons, as the bare bands' conductivity masses, averaged over each edge's carriers at 300 K", "program": "The DFT code and BoltzTraP2 26.3.1", "known_error": "We have no test on bands as narrow as its holes', whose masses depend strongly on the functional, and whose real carriers often hop as small polarons, while in our tests the electrons' masses of 12 semiconductors were 8% off HSE06's."}, "notes": ["A carrier's mass is the harmonic mean over directions.", "The distance to the next band is the least at one k-point, among the states within 0.1 eV of the edge.", "Spin–orbit coupling splits a degenerate valence top, and can make the holes' density-of-states mass lighter.", "The remaining notes are on the crystal's structure and ground state.", "The gap of a halide in r²SCAN+rVV10 is typically 25 to 35% too narrow, by our tests."], "structure": {"cell": {"a": 6.909, "c": 13.088}, "sites": [["Ba", "2b", 0, 0, 0], ["Ca", "2c", "1/3", "2/3", 0.25], ["Cd", "2d", "2/3", "1/3", 0.25], ["Cl", "12i", 0.01, 0.3693, 0.6341]], "relaxed_in": "r²SCAN+rVV10", "starting_structure": "a calculated one from the Alexandria database"}, "values": {"electron_mass_mₑ": 0.65, "electron_masses_by_direction_mₑ": {"in the ab plane": 0.61, "along c": 0.75}, "electron_density_of_states_mass_mₑ": 0.62, "effective_density_of_conduction_states_at_300_K_per_cm3": 1.2e+19, "conduction_bottom_at": "Γ", "distance_to_the_next_conduction_band_eV": 0.28, "hole_mass_mₑ": 12, "hole_masses_by_direction_mₑ": {"in the ab plane": 14, "along c": 9.7}, "hole_density_of_states_mass_mₑ": 16, "effective_density_of_valence_states_at_300_K_per_cm3": 1.5e+21, "valence_top_at": "Γ", "distance_to_the_next_valence_band_eV": 0.0}, "ground_state": {"method": "r²SCAN+rVV10", "program": "dft", "energy_above_hull_meV_per_atom": 48, "magnetic_order": "none"}, "notes_on_the_results": {"notes": ["Two bands meet at the valence top, to within 5 meV."]}, "run_times": {"this_property": ["r²SCAN+rVV10 single point with band energies, 5 runs (18 atoms, 32 k-points): from 8 s (bands at 24 k-points) to 58 s (bands at 320 k-points) on 16 vCPUs (Intel Xeon), summing to 3.0 min.", "BoltzTraP2, band interpolation and Boltzmann transport (18 atoms, 16 bands, 174 irreducible k-points): 6 s on 4 vCPUs (Intel Xeon).", "Together these used 48 vCPU-minutes."]}}